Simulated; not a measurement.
{"formula": "La2NiPdP2", "space_group": "P-6m2", "property": "Bader charges", "method": {"name": "r²SCAN, with Bader's analysis of the density", "program": "our DFT code", "known_error": "In our tests on over 100 crystals, our DFT code's and VASP's mean charges of an element differed by 0.01 e in the median, and by about 0.3 e at most, in perchlorates, where our DFT code's match a calculation with all the electrons."}, "notes": ["Sites are numbered by element in the order of the structure's list, and are given only where an element's atoms differ by 0.05 e or more.", "A Bader charge is not an oxidation state: in a salt it's usually smaller, and in an alloy it also counts how the atoms share the space.", "Our own script averages the atoms' charges, and gives any maximum of the density on a bond between two like atoms of a non-metal or metalloid to those atoms.", "Electrons between the atoms, as in an electride, count as an atom's unless the density has a maximum there."], "structure": {"cell": {"a": 4.148, "c": 8.142}, "sites": [["La", "2g", 0, 0, 0.2443], ["Ni", "1c", "1/3", "2/3", 0], ["Pd", "1f", "2/3", "1/3", 0.5], ["P", "1d", "1/3", "2/3", 0.5], ["P", "1e", "2/3", "1/3", 0]], "relaxed_in": "r²SCAN", "starting_structure": "a calculated one from the Open Quantum Materials Database"}, "values": {"mean_charges_e": {"La": 1.61, "Ni": -0.31, "Pd": -0.61, "P": -1.15}, "charges_of_unlike_sites_e": {"P1": -0.99, "P2": -1.3}, "mean_basin_volumes_Å3": {"La": 20.9, "Ni": 16.0, "Pd": 20.0, "P": 21.8}}, "ground_state": {"method": "r²SCAN", "program": "our DFT code", "energy_above_hull_meV_per_atom": 26, "magnetic_order": "none"}, "run_times": {"this_property": ["Our DFT code, r²SCAN single point with Bader charges (6 atoms, 864 k-points): 24 s on 4 vCPUs (AMD EPYC)."]}}